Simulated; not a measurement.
{"formula": "(NH4)2C8O4F4", "space_group": "C2/m", "property": "relaxed structure and formation energy", "method": {"name": "r²SCAN+rVV10", "program": "dft", "known_error": "On molecular and organic crystals with hydrogen in our tests, none with a Hubbard U, it put 14 formation energies 0.1 eV per atom below their measured enthalpies, and made volumes 5% too small, on average. Its competing phases and elements may have used any of our builds. Put on one zero, their energies agreed within 0.13 meV per atom in nine of ten, but about one magnetic run in fifty ended in another state."}, "notes": ["A learned potential took the relaxation's first steps, and DFT finished it. No distortion of lower symmetry was looked for, except any that an order of spins or orbitals brings, so the crystal may be unstable against one.", "The hull is built from a list of measured and predicted phases of these elements, in the same method. Most of those were relaxed by a learned potential and then loosely by DFT, which in a few left the potential's cell as it was.", "The formation energy leaves out zero-point energy, which matters with so much hydrogen, and in our tests those of compounds rich in N–H bonds lay 0.06 to 0.19 eV per atom below their measured enthalpies.", "The cohesive energy is relative to free atoms, and not to free molecules.", "A label such as C1 counts that element's sites, in the structure's order.", "The formation energy is relative to graphite, H₂ molecules, O₂ molecules, N₂ molecules and F₂ molecules.", "Our list of phases has no other structure of this formula, so none was compared.", "In a crystal of molecules, the gap in r²SCAN+rVV10 was typically 35 to 45% narrower than by G₀W₀ in our tests."], "structure": {"cell": {"a": 6.636, "b": 19.613, "c": 3.515, "beta": 92.63}, "sites": [["C", "4g", 0, 0.0726, 0], ["C", "4g", 0, 0.1495, 0], ["C", "8j", 0.1688, 0.0353, 0.1248], ["H", "8j", 0.0742, 0.2619, 0.6949], ["H", "8j", 0.1057, 0.3228, 0.3688], ["O", "8j", 0.1568, 0.1789, 0.8998], ["N", "4h", 0, 0.2939, 0.5], ["F", "8j", 0.1653, 0.433, 0.7374]], "relaxed_in": "r²SCAN+rVV10", "before_relaxation": {"source": "a measured one from the Crystallography Open Database", "space_group": "C2/m", "cell": {"a": 6.632, "b": 19.771, "c": 3.714, "beta": 92.38}, "sites": [["C", "4g", 0, 0.0722, 0], ["C", "4g", 0, 0.1493, 0], ["C", "8j", 0.1661, 0.0349, 0.1251], ["H", "8j", 0.063, 0.2649, 0.677], ["H", "8j", 0.105, 0.3204, 0.379], ["O", "8j", 0.153, 0.178, 0.8915], ["N", "4h", 0, 0.2959, 0.5], ["F", "8j", 0.1689, 0.4333, 0.7388]]}}, "values": {"formation_energy_eV_per_atom": -0.78, "energy_above_hull_meV_per_atom": 203, "cohesive_energy_eV_per_atom": 4.81, "band_gap_eV": 3.34, "gap_is_direct": false, "least_direct_gap_eV": 3.55, "density_g_per_cm3": 1.98, "volume_Å3_per_atom": 8.79, "magnetic_order": "none", "dimensions_of_bonding": 0, "is_polar": false, "nearest_neighbours_Å": {"H–N": 1.03, "C–O": 1.25, "C–F": 1.34, "C–C": 1.39}, "neighbours": {"C1": "3 C (2 at 1.39 and 1 at 1.51 Å)", "C2": "2 O at 1.25 Å (125° apart) and 1 C at 1.51 Å", "C3": "1 F at 1.34 Å and 2 C at 1.39 Å", "H1 and H2": "1 N at 1.03 to 1.04 Å, facing 1 O at 1.85 to 1.87 Å (N–H···O 145 to 156°)", "O": "1 C at 1.25 Å", "N": "4 H (2 at 1.03 and 2 at 1.04 Å)", "F": "1 C at 1.34 Å"}, "lowest_mixture_of_other_formulas": [{"formula": "NH4(HF)3F", "space_group": "R3c", "share_of_atoms": 0.308, "formation_energy_eV_per_atom": -1.365, "structure_is_from": "the Materials Project"}, {"formula": "CO2", "space_group": "Pa-3", "share_of_atoms": 0.231, "formation_energy_eV_per_atom": -1.384, "structure_is_from": "the Materials Project"}, {"formula": "C", "share_of_atoms": 0.231}, {"formula": "NH4HF2", "space_group": "Pmna", "share_of_atoms": 0.205, "formation_energy_eV_per_atom": -1.183, "structure_is_from": "the Materials Project"}, {"formula": "N2", "space_group": "P4_2/mnm", "share_of_atoms": 0.026, "formation_energy_eV_per_atom": -0.047, "structure_is_from": "the Materials Project"}], "energy_above_that_mixture_meV_per_atom": 203}, "measured": ["Measured at an unlisted temperature: a = 6.632 Å, b = 19.771 Å, c = 3.714 Å and β = 92.38° (Inorganic Chemistry, 2010; COD 4316753). The relaxed volume is 6.1% smaller. In the measured cell, the relaxed fractional coordinates put every atom but H within 0.05 Å of its measured place, and every H within 0.12 Å. A measured place of H is often rough, above all where it was found with X-rays, which hardly see H and put it too near the atom that it is bonded to.", "Measured: volume 9.36 Å³/atom (293 K, diffraction)."], "notes_on_the_results": {"notes": ["Its volume ends 6% smaller than in the measured structure from which it began. The calculation leaves out thermal and zero-point expansion.", "The strongest bonds, judged by their lengths, form separate C₈O₄F₄ and NH₄ groups, and the shortest contact between those is H–O at 1.85 Å. Between atoms other than H it is F–F at 2.70 Å.", "No moments survive from a start with parallel spins.", "The band gap is indirect, from the zone-boundary point k = (0, 1, 0) to the zone-boundary point k = (0, 1, 0.5). The least direct gap lies at a point near k = (0.43, 0.92, −0.5). Here k is in the reciprocal axes of the conventional cell."]}, "run_times": {"relaxation_and_ground_state": ["The learned potential PET-MAD, first guess at the structure, which DFT may not use (26 atoms): 23 s on 4 vCPUs (AMD EPYC).", "r²SCAN+rVV10 single point (26 atoms, 36 k-points, spin-polarised): 6 s on 16 vCPUs (AMD EPYC).", "r²SCAN+rVV10 relaxation, 2 runs (26 atoms): 10 s (168 k-points, 2 steps) and 13 s (36 k-points, 11 steps) on 16 vCPUs (AMD EPYC).", "r²SCAN+rVV10 single point with band energies, 2 runs (26 atoms, 48 k-points): 7 s (bands at 44 k-points) and 12 s (bands at 118 k-points) on 16 vCPUs (AMD EPYC).", "Together these used 14 vCPU-minutes."]}}